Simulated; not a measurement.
{"formula": "Ta5Al3", "space_group": "C2/m", "property": "orbital make-up of the electronic states", "method": {"name": "r²SCAN, with Löwdin's projections of the states", "program": "our DFT code", "known_error": "In our tests on 61 crystals, our DFT code and VASP agreed within 0.05 eV on a centre and 1 point on a share nine times in ten, but another choice of orbitals often changes a share by 10 to 60% of itself, and typically moves a centre by 0.1 eV, or by 0.3 for an early metal's d and 0.7 for a metal's p."}, "notes": ["Our DFT code projects the states on free atoms' orbitals, made orthogonal by Löwdin's method, and our own script averages over energy, so counts and shares are approximate.", "A shell's centre is the mean energy of the middle 80% of its filled states, over all its element's atoms, and its marks are the means around their 10% and 90% points. Its count includes its share of the bonds, so a formally empty shell has one too.", "Energies are from the Fermi level, and states are counted down to −17 eV. A shell may have gaps between its marks, so its centre is a mean and needn't be a level. Weight in a distant band can pull a mark far out, and the centre too.", "Densities of states are of both spins, and are converged to about 5%, except beside narrow peaks and in dips. Those at the Fermi level are averaged over about 0.1 eV, so beside a steep edge they take in its tail.", "The rest of the states lies in shells that aren't named, such as most elements' outer s, or in no orbital, as between the atoms. Most metals' empty p shells aren't projected on, so their neighbours' counts and shares take in part of that weight.", "These states are calculated without spin–orbit coupling, which would split Ta 5d."], "caution": "The crystal's structure or ground state is in some doubt; see the notes after the results.", "values": {"filled_shells": {"Ta 5d": {"electrons_per_atom": 4.1, "centre_eV": -2.0, "lower_mark_eV": -4.8, "upper_mark_eV": -0.5}, "Al 3p": {"electrons_per_atom": 2.4, "centre_eV": -2.92, "lower_mark_eV": -6.2, "upper_mark_eV": -0.9}}, "states_at_the_fermi_level_per_eV_per_atom": 0.54, "mean_states_per_eV_per_atom_in_ranges_from_the_fermi_level": {"−1.5 to 0 eV": 0.82, "−0.3 to 0 eV": 0.65, "0 to 0.3 eV": 0.61, "0 to 1.5 eV": 0.53}, "shares_at_the_fermi_level_percent": {"Ta 5d": 83, "Al 3p": 9, "the rest": 7}, "states_at_the_fermi_level_per_eV_per_atom_of_its_element": {"Ta 5d": 0.72, "Al 3p": 0.13}}, "structure": {"cell": {"a": 5.099, "b": 14.582, "c": 7.717, "beta": 109.13}, "sites": [["Ta", "4i", 0.2494, 0, 0.4988], ["Ta", "8j", 0.1012, 0.3236, 0.7029], ["Ta", "8j", 0.1725, 0.1014, 0.8529], ["Al", "4g", 0, 0.2508, 0], ["Al", "4h", 0, 0.166, 0.5], ["Al", "4i", 0.3398, 0, 0.168]], "relaxed_in": "r²SCAN", "starting_structure": "a calculated one from the Alexandria database"}, "ground_state": {"method": "r²SCAN", "program": "our DFT code", "energy_above_hull_meV_per_atom": 44, "magnetic_order": "none"}, "notes_on_the_results": {"notes": ["Within 1.5 eV of the Fermi level the density of states, per eV and atom and averaged over about 0.1 eV, is highest (1.14) at −0.85 eV. Within 1.5 eV of the Fermi level it is lowest (0.31) at +0.70 eV.", "The remaining notes are on the crystal's structure and ground state.", "The crystal's structure is within 0.1 Å of space group I4/mcm.", "Learned potentials relaxed some other structures of this formula and put them higher, and DFT didn't calculate them, so one may still be lower."]}, "run_times": {"this_property": ["Our DFT code, r²SCAN single point with density of states (16 atoms, 320 k-points, 1,764-point k-mesh for the density of states): 79 s on 16 vCPUs (AMD EPYC)."]}}